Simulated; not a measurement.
{"formula": "Ca2Rh12Si7", "space_group": "P-6", "property": "relaxed structure and formation energy", "method": {"name": "r²SCAN", "program": "dft", "known_error": "On alloys and other crystals with few anions or none in our tests, it missed measured formation enthalpies by 0.05 eV per atom and volumes by 1.5% on average. Its competing phases and elements may have used any of our builds. Put on one zero, their energies agreed within 0.13 meV per atom in nine of ten, but about one magnetic run in fifty ended in another state."}, "notes": ["A learned potential took the relaxation's first steps, and DFT finished it. No distortion of lower symmetry was looked for, except any that an order of spins or orbitals brings, so the crystal may be unstable against one.", "The hull is built from a list of measured and predicted phases of these elements, in the same method. Most of those were relaxed by a learned potential and then loosely by DFT, which in a few left the potential's cell as it was.", "In our tests the cohesive energies of 22 transition metals missed by 0.4 eV per atom on average, and a compound carries its elements' errors in proportion.", "The states at the Fermi level are averaged over about 0.1 eV.", "A label such as Ca1 counts that element's sites, in the structure's order.", "The formation energy is relative to fcc Ca, fcc Rh and diamond Si."], "caution": "Some of these results are doubtful; see the notes after them.", "values": {"formation_energy_eV_per_atom": -0.924, "energy_above_hull_meV_per_atom": 0, "cohesive_energy_eV_per_atom": 5.79, "band_gap_eV": 0.0, "states_at_fermi_level_per_eV_per_atom": 0.46, "unenhanced_sommerfeld_coefficient_mJ_per_K2_per_mol_of_atoms": 1.09, "density_g_per_cm3": 8.14, "volume_Å3_per_atom": 14.68, "magnetic_order": "none", "dimensions_of_bonding": 3, "is_polar": false, "nearest_neighbours_Å": {"Rh–Si": 2.3, "Ca–Si": 3.05}, "neighbours": {"Ca1": "6 Si at 3.09 Å and 12 Rh (6 at 3.14, 3 at 3.25 and 3 at 3.43 Å)", "Ca2": "6 Si at 3.05 Å and 9 Rh (6 at 3.09 and 3 at 3.32 Å)", "Rh1 and Rh3": "4 Si at 2.37 to 2.50 Å, 5 Rh at 2.70 to 2.97 Å and 3 Ca at 3.09 to 3.43 Å", "Rh2": "4 Si (1 at 2.30, 1 at 2.32 and 2 at 2.41 Å), 7 Rh at 2.70 to 2.87 Å and 1 Ca at 3.25 Å", "Rh4": "5 Si (1 at 2.37, 2 at 2.63 and 2 at 2.68 Å) and 7 Rh at 2.83 to 2.97 Å", "Si1": "9 Rh (3 at 2.30 and 6 at 2.68 Å)", "Si2": "7 Rh at 2.32 to 2.63 Å and 2 Ca at 3.05 Å", "Si3": "7 Rh at 2.37 to 2.50 Å and 2 Ca at 3.09 Å"}, "shortest_distances_of_other_pairs_Å": {"Si–Si": 3.46, "Ca–Ca": 3.86}, "lowest_mixture_of_other_formulas": [{"formula": "Ca5Rh19Si12", "space_group": "P-62m", "share_of_atoms": 0.686, "formation_energy_eV_per_atom": -0.978, "structure_is_by_analogy": true}, {"formula": "Rh2Si", "space_group": "Pnma", "share_of_atoms": 0.314, "formation_energy_eV_per_atom": -0.748, "structure_is_from": "the Materials Project"}], "energy_above_that_mixture_meV_per_atom": -19}, "structure": {"cell": {"a": 9.604, "c": 3.86}, "sites": [["Ca", "1a", 0, 0, 0], ["Ca", "1d", "1/3", "2/3", 0.5], ["Rh", "3j", 0.1051, 0.3977, 0], ["Rh", "3j", 0.3908, 0.2115, 0], ["Rh", "3k", 0.0526, 0.7726, 0.5], ["Rh", "3k", 0.5426, 0.1101, 0.5], ["Si", "1e", "2/3", "1/3", 0], ["Si", "3j", 0.0691, 0.6243, 0], ["Si", "3k", 0.2697, 0.043, 0.5]], "relaxed_in": "r²SCAN", "before_relaxation": {"source": "a guess, made by putting other elements into another crystal's structure, and relaxing or resizing it with learned potentials", "space_group": "P-6", "cell": {"a": 9.58, "c": 3.865}, "sites": [["Ca", "1a", 0, 0, 0], ["Ca", "1d", "1/3", "2/3", 0.5], ["Rh", "3j", 0.1027, 0.3987, 0], ["Rh", "3j", 0.3902, 0.2119, 0], ["Rh", "3k", 0.054, 0.7717, 0.5], ["Rh", "3k", 0.5454, 0.1144, 0.5], ["Si", "1e", "2/3", "1/3", 0], ["Si", "3j", 0.0712, 0.6277, 0], ["Si", "3k", 0.2713, 0.0436, 0.5]]}}, "notes_on_the_results": {"notes": ["Learned potentials relaxed some other structures of this formula and put them higher, and DFT didn't calculate them, so one may still be lower. The nearest is in space group P-3, and is estimated to lie about 10 meV per atom higher.", "The relaxed crystal is itself among the listed phases, one built by analogy with a form of Ca₂Rh₁₂As₇.", "No lower state came from starting with parallel or opposed spins."]}, "run_times": {"relaxation_and_ground_state": ["The learned potential PET-MAD, first guess at the structure, which DFT may not use (21 atoms): 12 s on 4 vCPUs (AMD EPYC).", "r²SCAN single point, 3 runs (21 atoms): from 20 s (144 k-points, light settings) to 36 s (54 k-points, spin-polarised) on 4 vCPUs (AMD EPYC), summing to 79 s.", "r²SCAN single point, 9 runs: from 11 s (21 atoms, 325 k-points) to 90 s (42 atoms, 72 k-points, spin-polarised, light settings) on 16 vCPUs (AMD EPYC), summing to 6.7 min.", "r²SCAN relaxation (21 atoms, 160 k-points, 6 steps): 23 s on 16 vCPUs (AMD EPYC).", "r²SCAN single point with band energies (21 atoms, 160 k-points, bands at 113 k-points): 32 s on 16 vCPUs (AMD EPYC).", "Together these used 2.1 vCPU-hours."]}}